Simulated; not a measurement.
{"formula": "Y2TiGaN", "space_group": "P4/mmm", "property": "relaxed structure and formation energy", "method": {"name": "r²SCAN", "program": "dft", "known_error": "On compounds other than oxides and halides in our tests, it missed measured formation enthalpies by 0.06 eV per atom and volumes by 1.6% on average. Its competing phases and elements may have used any of our builds. Put on one zero, their energies agreed within 0.13 meV per atom in nine of ten, but about one magnetic run in fifty ended in another state."}, "notes": ["A learned potential took the relaxation's first steps, and DFT finished it. No distortion of lower symmetry was looked for, except any that an order of spins or orbitals brings, so the crystal may be unstable against one.", "The hull is built from a list of measured and predicted phases of these elements, in the same method. Most of those were relaxed by a learned potential and then loosely by DFT, which in a few left the potential's cell as it was.", "In our tests the cohesive energies of 22 transition metals missed by 0.4 eV per atom on average, and a compound carries its elements' errors in proportion.", "The states at the Fermi level are averaged over about 0.1 eV.", "Our list of phases has no other structure of this formula, so none was compared.", "r²SCAN can give a metal moments that are too large, or that the real one lacks, and can choose the wrong order."], "structure": {"cell": {"a": 4.829, "c": 4.082}, "sites": [["Y", "2e", 0, 0.5, 0.5], ["Ti", "1a", 0, 0, 0], ["Ga", "1c", 0.5, 0.5, 0], ["N", "1b", 0, 0, 0.5]], "relaxed_in": "r²SCAN", "before_relaxation": {"source": "a calculated one from the Alexandria database", "space_group": "P4/mmm", "cell": {"a": 4.828, "c": 4.106}, "sites": [["Y", "2e", 0, 0.5, 0.5], ["Ti", "1a", 0, 0, 0], ["Ga", "1c", 0.5, 0.5, 0], ["N", "1b", 0, 0, 0.5]]}}, "values": {"formation_energy_eV_per_atom": -1.079, "energy_above_hull_meV_per_atom": 77, "cohesive_energy_eV_per_atom": 5.19, "band_gap_eV": 0.0, "states_at_fermi_level_per_eV_per_atom": 0.35, "unenhanced_sommerfeld_coefficient_mJ_per_K2_per_mol_of_atoms": 0.82, "density_g_per_cm3": 5.4, "volume_Å3_per_atom": 19.04, "magnetic_order": "ferromagnetic", "kind_of_order_is_decided_in_this_method": true, "net_moment_μB_per_formula_unit": 1.71, "dimensions_of_bonding": 3, "is_polar": false, "nearest_neighbours_Å": {"Ti–N": 2.04, "Y–N": 2.41, "Y–Ga": 3.16}, "neighbours": {"Y": "2 N at 2.41 Å (180° apart), 4 Ti at 3.16 Å, 4 Ga at 3.16 Å and 4 Y at 3.41 Å", "Ti": "2 N at 2.04 Å (180° apart), 8 Y at 3.16 Å and 4 Ga at 3.41 Å", "Ga": "8 Y at 3.16 Å and 4 Ti at 3.41 Å [cuboctahedron]", "N": "2 Ti at 2.04 Å (180° apart) and 4 Y at 2.41 Å [NTi₂Y₄ octahedron]"}, "lowest_mixture_of_other_formulas": [{"formula": "Y3Ga2", "space_group": "I4/mcm", "share_of_atoms": 0.5, "formation_energy_eV_per_atom": -0.653, "structure_is_from": "the Materials Project"}, {"formula": "Ti2N", "space_group": "P4_2/mnm", "share_of_atoms": 0.3, "formation_energy_eV_per_atom": -1.458, "structure_is_from": "the Materials Project"}, {"formula": "YN", "space_group": "Fm-3m", "share_of_atoms": 0.2, "formation_energy_eV_per_atom": -1.959, "structure_is_from": "the Materials Project"}], "energy_above_that_mixture_meV_per_atom": 77}, "notes_on_the_results": {"notes": ["The formation energy is relative to hcp Y (ferromagnetic in r²SCAN, unlike the real metal; the moments lower that metal by about 40 meV per Y atom), ω-Ti (lower in r²SCAN than its usual form), α-Ga and N₂ molecules."]}, "run_times": {"relaxation_and_ground_state": ["The learned potential PET-MAD, first guess at the structure, which DFT may not use (5 atoms): 12 s on 4 vCPUs (AMD EPYC).", "r²SCAN single point, 12 runs: from 8 s (5 atoms, 96 k-points, spin-polarised) to 44 s (10 atoms, 450 k-points, spin-polarised) on 4 vCPUs (Intel Xeon), summing to 3.8 min.", "r²SCAN single point, 3 runs (spin-polarised): from 12 s (10 atoms, 480 k-points) to 27 s (20 atoms, 252 k-points) on 16 vCPUs, summing to 61 s.", "r²SCAN relaxation (5 atoms, 384 k-points, spin-polarised, 5 steps): 26 s on 4 vCPUs (Intel Xeon).", "r²SCAN relaxation, 3 runs (spin-polarised, 5 steps): from 10 s (10 atoms, 192 k-points) to 41 s (20 atoms, 96 k-points) on 16 vCPUs, summing to 81 s.", "r²SCAN single point with band energies (5 atoms, 896 k-points, bands at 228 k-points, spin-polarised): 5 s on 16 vCPUs (AMD EPYC).", "Together these used 57 vCPU-minutes."]}}